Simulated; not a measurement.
{"formula": "K3NpSe4", "space_group": "P2/c", "property": "Mössbauer parameters", "of": {"nucleus": "237Np"}, "method": {"name": "r²SCAN+rVV10", "program": "dft", "known_error": "In our tests its isomer shifts missed 6 measured ones by 6 mm/s on average, of a range of 92."}, "notes": ["The parameters are for atoms at rest. They are calculated with harder PAW data than usual. Velocities are for the γ ray of 59.54 keV. The coupling is eQVzz, for the ground level's tabulated quadrupole moment Q of +3886 mb (Stone, IAEA, INDC(NDS)-0833, 2021).", "The isomer shift is against NpAl₂, from the density at the nucleus by a straight line that is fitted to the measured shifts of 6 sites. So few sites, of which only one is in a metal, make the known error itself unsure. The one of Np(VI) was missed by 16 mm/s when it was left out of the fit. We haven't compared this nucleus's calculated couplings with measured ones.", "Spin–orbit coupling is left out, which can move the gradients at and beside Np. In our tests it moved some heavy elements' by next to nothing, and Bi's in Bi₂Se₃ by over half.", "The gradients are those of the magnetic state, whose order, uneven filling of the orbitals or slight distortion can give a site a gradient or an asymmetry that the structure's symmetry forbids.", "The remaining notes are on the crystal's structure and ground state.", "A partly filled 5f shell has several states in r²SCAN, and a calculation can end in one that is up to 0.1 eV per atom above the lowest, with another gap and another ranking of the magnetic orders.", "The ground state's moments on neptunium are the spins alone, without the orbital moments that spin–orbit coupling brings. The real moments on neptunium, and their order, may be quite different, or they may vanish.", "r²SCAN puts the filled 5f levels of neptunium too high and the empty ones too low, so the real gap may be much wider than r²SCAN's.", "r²SCAN+rVV10 can choose the wrong magnetic order, or give one to a crystal that really has none."], "structure": {"cell": {"a": 7.999, "b": 9.023, "c": 7.398, "beta": 109.75}, "sites": [["K", "2e", 0, 0.1157, 0.25], ["K", "2e", 0, 0.6125, 0.25], ["K", "2f", 0.5, 0.3851, 0.25], ["Np", "2f", 0.5, 0.8783, 0.25], ["Se", "4g", 0.2769, 0.3302, 0.5392], ["Se", "4g", 0.3033, 0.103, 0.9993]], "relaxed_in": "r²SCAN+rVV10", "starting_structure": "a calculated one from the Alexandria database"}, "values": {"sites": {"Np": {"isomer_shift_mm_per_s": -13, "quadrupole_coupling_mm_per_s": null}}}, "ground_state": {"method": "r²SCAN+rVV10", "program": "dft", "energy_above_hull_meV_per_atom": 55, "magnetic_order": "antiferromagnetic"}, "notes_on_the_results": {"notes": ["At Np the calculation gives a quadrupole coupling eQVzz of −5.48 mm/s, from Vzz = −2.80 at 66° to its shortest bond (to Se) and η = 0.04, with Vzz in 10²¹ V/m².", "No quadrupole coupling is given as a value, since the f shell may be partly filled, and this calculation can't be relied on for which of its orbitals are filled.", "No hyperfine field is given, since at Np it usually comes mostly from the 5f electrons' orbital moment, which needs spin–orbit coupling."]}, "run_times": {"this_property": ["r²SCAN+rVV10 single point with electric field gradients (32 atoms, 45 k-points, spin-polarised, 800 eV cutoff): 4.0 min on 32 vCPUs (Intel Xeon)."]}}